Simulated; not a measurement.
{"formula": "Mg4AuBi", "space_group": "P4/mmm", "property": "optical response and colour of a metal", "method": {"name": "r²SCAN", "program": "dft", "known_error": "In our tests on 21 metals, its reflectance near 633 nm missed the measured one by 4 percentage points in the median, but by 19 to 28 in copper, TiN and AuAl₂, and in an earlier test by 38 in VN."}, "notes": ["The spectrum is that of independent particles, without local fields or spin–orbit coupling. The free electrons' damping isn't calculated, but taken as 0.1 eV. The transitions between bands are smeared by 0.1 eV, and their lifetimes, which would smooth peaks and dips, are left out.", "A reflectance is a flat surface's at normal incidence, and the colour is that of its mirror reflection in daylight. They and ε are means over polarisations. The film is free-standing and has that mean ε, and the sunlight is AM1.5G. The sphere is far smaller than the wavelength, and a value for a range is a mean over photon energy. The dip is the lowest clear local minimum from 390 to 750 nm, and its place is only rough.", "The lowest plasmon is taken as the first energy at which ε₁ rises through zero with an ε₂ under 2, or under 5 if that zero is sharp. The strongest peak of energy loss can lie far higher. Over 8 eV ε₁ often grazes zero, so the plasmon can be many eV wide, and another zero could have counted. Its energy hasn't been tested against measurement."], "values": {"unscreened_plasma_energy_of_free_electrons_eV": 4.7, "least_unscreened_plasma_energy_over_polarisations_eV": 4.65, "polarisation_of_plasmon_and_onset": "none, as they are those of the mean ε", "lowest_plasmon_eV": 10.88, "interband_onset_eV": null, "reflectance_percent": {"450 nm": 49, "550 nm": 41, "633 nm": 37, "650 nm": 37}, "permittivity_at_633_nm": {"ε1": 3.7, "ε2": 8.9}, "dip_in_reflectance": {"wavelength_nm": 630, "reflectance_percent": 37}, "interband_ε2": {"0.5 eV": 20, "0.75 eV": 17, "1 eV": 18, "1.25 eV": 18, "1.5 eV": 11, "2 eV": 8.8, "3 eV": 13, "5 eV": 4.2}, "colour_CIELAB": {"L*": 70, "a*": -2, "b*": -8, "C*": 8}, "sunlight_absorbed_by_an_opaque_piece_percent": 47, "daylight_through_a_10_nm_film_percent": 34, "width_of_hyperbolic_range_eV": 0.0, "absorption_of_a_small_sphere_in_water_um2_per_um3": {"400 to 700 nm": 16, "700 to 1350 nm": 10}, "mean_interband_ε2_from_800_to_2500_nm": 17}, "structure": {"cell": {"a": 4.575, "c": 7.017}, "sites": [["Mg", "4i", 0, 0.5, 0.2207], ["Au", "1a", 0, 0, 0], ["Bi", "1d", 0.5, 0.5, 0.5]], "relaxed_in": "r²SCAN", "starting_structure": "a calculated one from the Alexandria database"}, "ground_state": {"method": "r²SCAN", "program": "dft", "energy_above_hull_meV_per_atom": 19, "magnetic_order": "none"}, "notes_on_the_results": {"notes": ["The free electrons' plasma energy is 4.70 eV (4.7 across c and 4.6 along c). The mean ε₁ first rises through zero at 1.72 eV, but with an ε₂ of 8.9 that is too damped to count as a plasmon. The lowest zero that is sharp, or has little loss, is the plasmon at 10.88 eV.", "Up to 8 eV, the mean ε₂ of the transitions between bands has a local peak of 17 at 2.6 eV. It is already over 1 at 0.3 eV, the lowest energy that is looked at, so no onset is given. A clear window, in which it stays under 1 just above the plasmon, is looked for only where the plasmon lies under 5 eV.", "At 633 nm, depending on the polarisation, it reflects 39% across c and 33% along c, a contrast of 6 points.", "Between 0.5 and 5 eV, a small sphere of it in water absorbs with its most prominent peak at 2.97 eV, where its cross-section for each volume is 23 μm² per μm³ and ε is 0.88 + 9.6i for the polarisation that absorbs most. By 5 eV that cross-section has risen further, to 126. The sphere's plasmon needs ε₁ near −3.5 and a small ε₂.", "From 2.88 eV to 3.46 eV, ε₁ is negative for one polarisation and positive for another, and that is the widest of several such stretches. But to count as hyperbolic it has to be larger in size than ε₂ in both, and no such range is 0.05 eV wide. Within that stretch it comes nearest at 3.25 eV, where ε is 5.6 + 12i across c and −9.0 + 19i along c."]}, "run_times": {"this_property": ["r²SCAN single point with independent-particle optics (6 atoms, 384 k-points, 192-point k-mesh for the optics, 80 bands, k·p interpolation between the k-points): 37 s on 4 vCPUs (AMD EPYC)."]}}